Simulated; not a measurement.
{"formula": "MnSn2O2Br2", "space_group": "C2/m", "property": "Mössbauer parameters", "of": {"nucleus": "119Sn"}, "method": {"name": "r²SCAN+rVV10", "program": "dft", "known_error": "In our tests its isomer shifts missed 27 measured ones by 0.12 mm/s on average, and its splittings were typically a quarter off, and too large for tin(II)."}, "notes": ["The parameters are for atoms at rest. Velocities are for the γ ray of 23.87 keV. They are calculated without the U, on the structure and in the magnetic order that r²SCAN+U+rVV10 gave. The splitting has the sign of eQVzz, for the excited level's tabulated quadrupole moment Q of −132 mb (Stone, IAEA, INDC(NDS)-0833, 2021).", "The hyperfine field rests on the calculated magnetic order, leaves out its orbital and dipolar parts, and isn't given as a value. At Sb in Pd₂MnSb it was 15% too large (Phys. Rev. C 13, OSTI 7362589).", "The isomer shift is against CaSnO₃ or SnO₂, from the density at the nucleus by a straight line that is fitted to the measured shifts of 27 sites. How well it ranks similar crystals hasn't been tested.", "Spin–orbit coupling is left out, which can move the gradients at and beside Sn. In our tests it moved some heavy elements' by next to nothing, and Bi's in Bi₂Se₃ by over half.", "The gradients are those of the magnetic state, whose order, uneven filling of the orbitals or slight distortion can give a site a gradient or an asymmetry that the structure's symmetry forbids.", "The remaining notes are on the crystal's structure and ground state.", "In our tests on oxides, the gap in r²SCAN with a U missed measured ones by 0.5 eV on average, and was about as often too wide as too narrow.", "r²SCAN+U+rVV10 can choose the wrong magnetic order, or give one to a crystal that really has none."], "structure": {"cell": {"a": 12.128, "b": 3.682, "c": 8.159, "beta": 124.89}, "sites": [["Mn", "2a", 0, 0, 0], ["Sn", "4i", 0.1841, 0, 0.7822], ["O", "4i", 0.1932, 0, 0.0565], ["Br", "4i", 0.4194, 0, 0.71]], "relaxed_in": "r²SCAN+U+rVV10 (U = 1.7 eV on Mn)", "starting_structure": "a calculated one from the Alexandria database"}, "values": {"sites": {"Sn": {"isomer_shift_mm_per_s": 3.36, "quadrupole_splitting_mm_per_s": 1.96, "Vzz_1e21_V_per_m2": -22.7, "asymmetry": 0.5, "Vzz_axis": "at 29° to its shortest bond (to O)", "contact_hyperfine_field_T": null}}}, "ground_state": {"method": "r²SCAN+U+rVV10", "program": "dft", "energy_above_hull_meV_per_atom": 7, "magnetic_order": "antiferromagnetic"}, "notes_on_the_results": {"notes": ["At Sn the calculation gives a contact hyperfine field of size 0.1 T.", "By Löwdin's projections, Sn's valence shell holds 1.76 s and 1.45 p electrons, of which the p orbital along the axis of Vzz holds 0.62 electrons, and the two across it 0.41 each on average. These counts move charge from anions to cations, so they compare only between sites with like neighbours, and to about 0.03 electron. In our tests such counts followed large changes of a gradient, but not always those of about 10%. In a few test crystals an s electron was worth about +3.6 mm/s of shift, and a p electron −0.4."]}, "run_times": {"this_property": ["r²SCAN+rVV10 single point, 2 runs (14 atoms, spin-polarised): 9 s (36 k-points) and 17 s (150 k-points) on 16 vCPUs (Intel Xeon).", "r²SCAN+rVV10 single point with electric field gradients (14 atoms, 150 k-points, spin-polarised): 25 s on 16 vCPUs (Intel Xeon).", "r²SCAN+rVV10 single point (14 atoms, 150 k-points, spin-polarised): 39 s on 16 vCPUs (Intel Xeon).", "Together these used 24 vCPU-minutes."]}}